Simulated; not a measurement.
{"material": "hydrogenated amorphous silicon, with 10% H", "defect": "H vacancy", "method": "These results are calculated by density functional theory, in the hybrid HSE06 unless a key names another functional. The film is modelled by 6 periodic cells, with no surface, which were chosen from 20 for a low energy, a wide gap and few dangling bonds. First learned NEP potentials quenched them from the melt at about 20 K/ps and a chosen density, with springs against gas molecules, and the learned PET-MAD-S 1.6 annealed those. r²SCAN then aged each by keeping whichever of over 100 local disturbances lowered it, and r²SCAN+rVV10 relaxed it to zero stress. Plain r²SCAN then relaxed its atoms once more. Each site is a random H atom of a cell. The film only relaxes about the defect, and isn't melted or annealed with it. The search can move the defect by a bond or more, and to another place at each charge. A plane-wave PAW code relaxed each charge at fixed volume and spin, first in r²SCAN (500 eV) from distorted starts and from the neighbouring charges' structures, and then in HSE06 (450 eV) from the best of those, at Γ. Spin–orbit coupling and zero-point motion are left out. Charged cells have Kumagai and Oba's correction, and vertical levels that of Gake et al., both in our own code, with the film's dielectric constants from perturbation theory in r²SCAN, at Γ in one to three of its cells.", "known_error": "The cell's size and the search weren't tested for this film. In oxides and nitrides each moved a site's level in HSE06 by about 0.2 eV. Three of its six cells have a three-fold Si of their own, and HSE06 gaps about 0.35 eV narrower. A state with no unpaired electron may hold its pair away from any added defect.", "check_against_measurements": "Only one quantity was checked in this film. In HSE06, the U of the dangling bond that an H vacancy leaves was 0.15 eV, with a standard deviation of 0.24 over four sites, against about 0.3 from spin resonance.", "definitions": "A level is the Fermi level at which two relaxed charges are equal in energy, whatever barrier lies between them. A vertical level keeps the atoms of its first charge, and has no attraction between electron and hole. Each method's edges are its own highest filled and lowest empty levels of the same cell with nothing added. They can be tail states, and they and the film's own traps can lie on the miscoordinated atoms that a fast quench leaves. U is the level at which a charge gains an electron less that at which it loses one. It is given only at sites where every carrier is on or beside the defect, so its mean needn't be the difference of the mean levels. A carrier counts as spread if under about half of it lies in a sphere of 15 atoms' volume. So small a cell can't hold a shallow, hydrogen-like state. A state with no unpaired electron is spin-restricted. Each method has its own state of each charge, which is the lowest that it found, except that one with a spread carrier has to be 0.7 eV lower to count, and one with a carrier trapped elsewhere 0.5 eV. Charges that weren't tried can be lower, as the film itself can trap further carriers. A bond is any contact within 0.45 Å of the covalent radii's sum that no third atom bridges at over 80°. Formation energies have the Fermi level at the method's own valence edge, and exchange atoms with H₂ molecules. They leave out what the glass itself gained, where undoing the defect shows a gain. That as first relaxed is of the vacancy where it was made, with no search. An atom's spin or share is that in its Voronoi cell.", "charges_tried": ["+1", "0", "−1"], "site": "5 of 6", "place_angstrom": [0.77, 6.17, 9.59], "bonds_of_the_H_that_was_there_in_r2scan": "Si at 1.49 Å", "the_host_cells_atoms_by_number_of_bonds_in_r2scan": {"H": {"1": 12}, "Si": {"3": 1, "4": 106, "5": 1}}, "structure_before_relaxing_made_from_the_r2scan_host": {"lattice_angstrom": [[13.289, -0.41, 0.07], [-0.408, 13.061, -0.12], [0.064, -0.12, 13.459]], "positions_angstrom": {"H1": [0.92, 12.15, 8.33], "H2": [3.0, 4.21, 9.31], "H3": [9.63, 5.0, 11.78], "H4": [0.86, 3.6, 13.05], "H5": [11.74, 1.83, 8.93], "H6": [11.83, 2.05, 11.82], "H7": [0.85, 1.48, 10.81], "H8": [3.33, 2.44, 10.05], "H9": [11.16, 5.35, 10.04], "H10": [0.35, 5.27, 11.83], "H11": [3.0, 11.36, 5.06], "Si12": [6.72, 2.69, 8.88], "Si13": [4.73, 8.45, 5.48], "Si14": [6.26, 8.57, 7.41], "Si15": [3.69, 9.03, 10.48], "Si16": [0.02, 11.87, 4.7], "Si17": [6.1, 4.91, 9.36], "Si18": [6.23, 1.63, 10.94], "Si19": [4.79, 6.2, 4.81], "Si20": [0.83, 7.3, 8.61], "Si21": [3.54, 5.22, 6.59], "Si22": [11.58, 8.38, 2.52], "Si23": [7.17, 3.0, 12.63], "Si24": [5.26, 10.06, 3.84], "Si25": [8.74, 13.06, 8.74], "Si26": [3.46, 10.77, 12.05], "Si27": [10.95, 6.82, 10.23], "Si28": [3.22, 6.07, 3.03], "Si29": [8.81, 0.18, 5.26], "Si30": [12.29, 11.23, 10.56], "Si31": [6.67, 10.44, 10.85], "Si32": [12.85, 6.5, 3.02], "Si33": [0.88, 10.17, 6.01], "Si34": [1.49, 0.6, 3.78], "Si35": [8.91, 6.66, 0.79], "Si36": [6.63, 12.68, 0.47], "Si37": [10.22, 11.22, 11.65], "Si38": [10.73, 11.73, 2.19], "Si39": [4.34, 8.36, 0.39], "Si40": [9.16, 11.24, 3.93], "Si41": [7.21, -0.37, 11.72], "Si42": [2.29, 8.46, 5.32], "Si43": [10.36, 1.97, 12.1], "Si44": [12.63, 10.41, 2.84], "Si45": [1.47, 3.21, 0.82], "Si46": [1.68, 7.84, 3.13], "Si47": [12.64, 4.8, 1.45], "Si48": [10.46, 1.79, 8.16], "Si49": [3.73, 0.52, 3.23], "Si50": [3.94, 1.64, 11.14], "Si51": [1.34, 1.83, 5.82], "Si52": [9.91, 9.66, 5.52], "Si53": [3.87, 5.36, 8.93], "Si54": [11.21, 6.06, 4.71], "Si55": [7.3, 2.13, 5.04], "Si56": [7.43, 6.67, 8.42], "Si57": [10.15, 4.23, 3.78], "Si58": [1.07, 12.78, 13.44], "Si59": [2.14, 4.02, 2.91], "Si60": [1.38, 10.47, 13.14], "Si61": [9.88, 2.32, 0.93], "Si62": [3.85, 10.07, 1.95], "Si63": [11.53, 2.36, 4.1], "Si64": [3.88, 11.75, 8.45], "Si65": [1.11, 0.07, 11.23], "Si66": [1.47, 9.9, 1.92], "Si67": [2.67, 6.75, 12.96], "Si68": [8.0, 10.04, 6.81], "Si69": [10.86, 1.13, 5.97], "Si70": [11.23, 5.61, 7.04], "Si71": [4.52, 11.75, 0.45], "Si72": [7.94, 7.35, 2.86], "Si73": [1.57, 9.24, 9.6], "Si74": [4.06, 2.77, 3.67], "Si75": [8.72, 7.47, 10.32], "Si76": [8.95, 5.13, 7.34], "Si77": [5.8, 5.7, 11.53], "Si78": [3.56, 2.59, -0.17], "Si79": [3.58, 2.92, 6.02], "Si80": [7.44, 9.78, 2.98], "Si81": [0.07, 9.74, 11.33], "Si82": [12.12, 7.52, 12.15], "Si83": [11.76, 11.26, 8.22], "Si84": [5.45, -0.22, 6.87], "Si85": [4.28, 12.04, 4.65], "Si86": [9.88, -2.17, 8.56], "Si87": [1.74, 10.95, 7.99], "Si88": [2.93, 12.52, 10.54], "Si89": [6.81, 5.42, 3.86], "Si90": [7.3, 12.29, 6.99], "Si91": [4.3, 6.09, 1.0], "Si92": [11.44, 1.03, 2.16], "Si93": [9.89, 7.86, 4.07], "Si94": [8.94, 3.41, 8.92], "Si95": [5.25, 9.93, 9.06], "Si96": [8.31, 4.24, 5.24], "Si97": [0.28, 6.27, 12.95], "Si98": [5.25, 4.21, 13.22], "Si99": [12.75, -0.21, 6.55], "Si100": [5.68, 2.06, 6.81], "Si101": [0.4, 3.54, 4.52], "Si102": [11.95, 9.39, 6.87], "Si103": [9.93, 10.44, 13.8], "Si104": [0.44, 1.27, 1.67], "Si105": [10.6, 8.31, 0.42], "Si106": [13.11, 4.97, 5.88], "Si107": [7.58, 10.55, 0.78], "Si108": [11.93, 7.47, 8.2], "Si109": [9.4, 0.06, 11.2], "Si110": [1.64, 6.59, 6.55], "Si111": [3.82, 6.79, 10.9], "Si112": [7.54, 1.91, 1.18], "Si113": [6.37, 3.11, 3.04], "Si114": [9.05, 3.71, 11.31], "Si115": [8.88, 9.81, 10.37], "Si116": [3.58, 0.5, 0.88], "Si117": [6.41, 9.03, 12.77], "Si118": [10.24, 4.65, 1.44], "Si119": [7.58, 7.01, 12.36]}}, "gap_in_hse06_ev": 1.29, "gap_in_r2scan_ev": 0.9, "levels": [{"charges": "+1/0", "above_valence_edge_in_hse06_ev": 0.38, "below_conduction_edge_in_hse06_ev": 0.91, "above_valence_edge_in_r2scan_ev": 0.21}, {"charges": "0/−1", "above_valence_edge_in_hse06_ev": 0.47, "below_conduction_edge_in_hse06_ev": 0.82, "above_valence_edge_in_r2scan_ev": 0.34}], "vertical_levels": [{"from_charge": "+1", "to_charge": "0", "above_valence_edge_in_hse06_ev": 0.64, "below_conduction_edge_in_hse06_ev": 0.65}, {"from_charge": "0", "to_charge": "+1", "above_valence_edge_in_hse06_ev": -0.01, "below_conduction_edge_in_hse06_ev": 1.3, "notes_on_hse06": ["Here it lies within the valence band."]}, {"from_charge": "0", "to_charge": "−1", "above_valence_edge_in_hse06_ev": 1.0, "below_conduction_edge_in_hse06_ev": 0.29}], "u_by_charge_in_hse06_ev": {"0": 0.09}, "neutral_formation_energy_as_first_relaxed_in_hse06_ev": 1.16, "neutral_formation_energy_as_first_relaxed_in_r2scan_ev": 1.12, "states_in_hse06": [{"charge": "+1", "unpaired_electrons": 0, "lowest_of_the_charges_tried_at_fermi_levels": "below 0.38 eV", "formation_energy_in_hse06_ev": 0.67, "formation_energy_in_r2scan_ev": 0.76, "correction_included_in_hse06_ev": 0.05, "H_atoms_that_moved_over_1.2_angstrom_and_may_have_moved_the_defect": 1, "unpaired_electrons_tried_in_either_method": [0], "starts": {"HSE06": 1, "r²SCAN": 9}, "largest_force_ev_per_angstrom": 0.013, "relaxed_positions_of_atoms_that_moved_over_0.15_angstrom": {"H4": [0.17, 3.98, 14.41], "Si20": [0.91, 7.02, 8.91], "Si32": [12.97, 6.43, 3.09], "Si45": [1.55, 3.13, 1.1], "Si47": [12.55, 5.12, 1.21], "Si59": [2.22, 4.01, 3.13], "Si78": [3.46, 2.71, -0.28], "Si97": [0.33, 6.37, 12.7], "Si106": [13.16, 4.91, 6.05], "Si108": [12.12, 7.44, 8.24], "Si110": [1.61, 6.65, 6.7]}}, {"charge": "0", "unpaired_electrons": 1, "carriers": "on or beside the defect", "lowest_of_the_charges_tried_at_fermi_levels": "above 0.38 eV and below 0.47 eV", "formation_energy_in_hse06_ev": 1.05, "formation_energy_in_r2scan_ev": 0.97, "H_atoms_that_moved_over_1.2_angstrom_and_may_have_moved_the_defect": 1, "atoms_with_most_spin": [{"atom": "Si45", "spin": 0.48, "from_where_the_vacancy_was_made_angstrom": 5.7, "bonds": "Si at 2.33, Si at 2.36, Si at 2.37 Å"}], "other_minima": [{"uncorrected_energy_over_this_in_hse06_ev": 0.11, "unpaired_electrons": 1}], "unpaired_electrons_tried_in_either_method": [1], "starts": {"HSE06": 2, "r²SCAN": 13}, "largest_force_ev_per_angstrom": 0.024, "relaxed_positions_of_atoms_that_moved_over_0.15_angstrom": {"H4": [-0.34, 3.94, 15.0], "Si20": [0.89, 7.01, 8.9], "Si47": [12.42, 5.06, 1.35], "Si108": [12.1, 7.44, 8.24], "Si110": [1.6, 6.67, 6.69], "Si118": [10.08, 4.66, 1.45]}}, {"charge": "−1", "unpaired_electrons": 0, "carriers": "paired, and not located", "lowest_of_the_charges_tried_at_fermi_levels": "above 0.47 eV", "formation_energy_in_hse06_ev": 1.52, "formation_energy_in_r2scan_ev": 1.31, "correction_included_in_hse06_ev": 0.12, "other_minima": [{"uncorrected_energy_over_this_in_hse06_ev": 0.52, "unpaired_electrons": 2}], "unpaired_electrons_tried_in_either_method": [0, 2], "starts": {"HSE06": 2, "r²SCAN": 15}, "largest_force_ev_per_angstrom": 0.046, "relaxed_positions_of_atoms_that_moved_over_0.15_angstrom": {"Si20": [0.88, 7.0, 8.89], "Si108": [12.09, 7.42, 8.24], "Si110": [1.6, 6.68, 6.68]}}], "converged_relaxations_on_16_vcpus": {"HSE06": {"count": 5, "median_seconds": 88, "longest_seconds": 156}, "r²SCAN": {"count": 37, "median_seconds": 34, "longest_seconds": 49}}}